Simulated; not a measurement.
{"formula": "ZrSiO4", "space_group": "I4_1/amd", "property": "a dopant's or impurity's charge states, levels and formation energy", "of": {"defect": "Sr on Zr's site"}, "series": ["Guests on Zr's site in ZrSiO4 (I4_1/amd)", "Sr on Zr's site in different crystals"], "results": {"r²SCAN": {"method": {"name": "r²SCAN supercell at one k-point, searched from several starting structures in PBEsol, corrected for its size, and set against HSE06's band edges, with the energies of the states that are stable or nearly so from a larger supercell of 252 atoms", "program": "VASP 6.6.1 for the supercells and the alignment of the band edges, and our DFT code for the host's permittivities, gap in HSE06 and competing phases, with our own scripts for the search, the relaxations and the size correction", "known_error": "As it's run here, against 16 measured levels of s and p elements on a site (12 in Si or Ge), this method was 0.09 eV off on average, or 7% of the gap (34% at worst), where guessing mid-gap is 31% off. That passed our mark. It gave no value for 2 more. The tests of the method as it's run here weren't blind: the calculation, and our rules for which values count, were refined after results on those cases had been seen, though nothing was fitted to them. Localised holes have come out as much as 0.8 eV too deep, which for Zn in Ga₂O₃ was 108% of the measured depth. Formation energies were checked only for 8 interstitial 3d metals in Si, and were 0.43 eV (16%) from measured ones on average, and mostly too low.", "formation_energies": "They are VASP's, all lowered by 0.03 eV, which is our DFT code's difference from it on single points at a charge of −2, each with its own elements. That is because VASP's PAW files here are lighter."}, "values": {"host_band_gap_in_HSE06_eV": 6.45, "stable_charges": [0, -1, -2], "further_charges_may_be_stable": true, "transition_levels": [{"charges": "0/-1", "above_valence_band_eV": null, "below_conduction_band_eV": null}, {"charges": "-1/-2", "rests_on": "the carrier's orbital in the distorted cell without it, which avoids self-interaction", "above_valence_band_eV": 1.3, "below_conduction_band_eV": 5.15, "kind": "hole localised at the defect"}], "formation_energy_with_fermi_level_at_valence_band_top_eV": {"0": 6.42, "-1": 6.67, "-2": 7.96}, "formation_energy_with_fermi_level_in_mid_gap_eV": 1.51, "growth_for_these_energies": {"favours_the_defect": "most", "chemical_potentials_from_elements_at_0_K_eV": {"Sr": -6.16, "Zr": -9.29}, "in_equilibrium_with": ["O₂ gas at 1000 K and 1 bar", "solid SrSiO₃ from the Materials Project"]}, "unpaired_electrons": {"0": 0, "-1": 1, "-2": 0}, "capture_of_a_carrier": {"charge_before": -1, "captures": "electron", "zero_phonon_line_eV": 5.15, "relaxation_energy_eV": 1.15, "mean_phonon_energy_meV": 77, "huang_rhys_factor": 15.0, "classical_barrier_to_nonradiative_capture_eV": 3.47, "emission_peak_if_radiative_eV": 4.0, "emission_width_at_300_K_eV": 0.74}}, "bader_charges": {"method": "Bader's partition of r²SCAN's density in our DFT code, on VASP's structures and spins, in units of e. They are usually much smaller than formal charges.", "by_the_cell's_charge": {"0": {"guest": 1.61, "atom_that_it_replaces": 2.77, "nearest_neighbours": [{"element": "O", "count": 8, "mean_charge": -1.37, "in_the_perfect_crystal": -1.52}]}, "−2": {"guest": 1.61, "atom_that_it_replaces": 2.77, "nearest_neighbours": [{"element": "O", "count": 8, "mean_charge": -1.55, "in_the_perfect_crystal": -1.52}]}}}, "second_code": {"method": "Our DFT code repeated the stable states in r²SCAN as single points on VASP's structures and spins, with its own PAW files and its own energies of the elements. It then searched each for a lower electronic state, with the spin free and the atoms held. The structures, the band edges, any change in a larger supercell and any hydrogen-like estimate are taken from the first calculation, so those aren't checked. For a localised carrier only the closed shell at its structure was repeated, since its energy is taken from that.", "levels_above_valence_band": {"(−1/−2)": {"VASP_eV": 1.3, "dft_eV": 1.29, "difference_as_percent_of_the_gap": -0.1}}, "formation_energy_from_the_elements_in_mid_gap": {"VASP_eV": 4.68, "dft_eV": 4.64, "difference_as_percent": -0.7}, "search_by_charge": {"0": "It found no state more than 0.05 eV lower.", "−2": "It found no state more than 0.05 eV lower."}}}, "HSE06": {"method": {"name": "HSE06 supercell at one k-point, with the atoms relaxed from where r²SCAN left them after a search in PBEsol, and corrected for its size, with r²SCAN's changes of energy in a larger supercell of 252 atoms", "program": "Our DFT code, after the semilocal runs in VASP 6.6.1, with our own scripts for the search, the relaxations and the size correction", "known_error": "As it's run here, against 18 measured levels of s and p elements on a site (13 in Si or Ge), this method was 0.08 eV off on average, or 9% of the gap (36% at worst), and mostly too high, where guessing mid-gap is 32% off. That passed our mark. The tests of the method as it's run here weren't blind: the calculation, and our rules for which values count, were refined after results on those cases had been seen, though nothing was fitted to them. It usually binds a localised hole less deeply than the study in r²SCAN does."}, "values": {"host_band_gap_eV": 6.46, "stable_charges": [0, -2], "further_charges_may_be_stable": true, "transition_levels": [{"charges": "0/-2", "above_valence_band_eV": 0.87, "below_conduction_band_eV": 5.58}]}}, "DD-RSH-CAM": {"method": {"name": "DD-RSH-CAM supercell at one k-point, with the atoms relaxed from where r²SCAN left them after a search in PBEsol, and corrected for its size, with r²SCAN's changes of energy in a larger supercell of 252 atoms", "program": "Our DFT code, after the semilocal runs in VASP 6.6.1, with our own scripts for the search, the relaxations and the size correction", "known_error": "As it's run here, against 16 measured levels of s and p elements on a site (13 in Si or Ge), this method was 0.10 eV off on average, or 10% of the gap (42% at worst), and mostly too high, where guessing mid-gap is 31% off. That passed our mark. It gave no value for 2 more. The tests of the method as it's run here weren't blind: the calculation, and our rules for which values count, were refined after results on those cases had been seen, though nothing was fitted to them. Localised holes have come out over 1 eV too deep, which for Li in MgO is over 150% of the measured depth."}, "values": {"host_band_gap_eV": 8.0, "stable_charges": [0, -1, -2], "further_charges_may_be_stable": true, "transition_levels": [{"charges": "0/-1", "above_valence_band_eV": 1.84, "below_conduction_band_eV": 6.16}, {"charges": "-1/-2", "above_valence_band_eV": 1.9, "below_conduction_band_eV": 6.1}], "capture_of_a_carrier": {"charge_before": -1, "captures": "electron", "zero_phonon_line_eV": 6.1, "relaxation_energy_eV": 1.49, "mean_phonon_energy_meV": 80, "huang_rhys_factor": 18.6, "classical_barrier_to_nonradiative_capture_eV": 3.54, "emission_peak_if_radiative_eV": 4.6, "emission_width_at_300_K_eV": 0.85}}}}, "formation_energy_from_the_elements_in_mid_gap": {"about": "The guest comes from its element at 0 K, and any atom that it replaces returns to its own, so no compound limits their chemical potentials. The Fermi level is in the middle of HSE06's gap, and each method has its own lowest charge there. The elements have r²SCAN's structures and magnetic orders in each method, but for weak moments and moves worth under 0.05 eV, and any change that r²SCAN found in a larger supercell is added in each. Unless it's noted otherwise, the r²SCAN and rev-vdW-DF2 values are VASP's, shifted by our DFT code's difference from it on single points in r²SCAN. The HSE06 value comes from the same code and supercells as its levels, with no dispersion forces. The rev-vdW-DF2 value comes from single points in VASP on r²SCAN's structures and spins, at each charge within 0.5 eV of the lowest in r²SCAN. HSE06's and rev-vdW-DF2's formation energies haven't been checked against measurements. HSE06's value rests on elemental Zr, and a hybrid is poorly suited to a metal with partly filled d bands.", "r²SCAN": {"program": "VASP, shifted towards our DFT code", "charge": -2, "energy_eV": 4.64}, "HSE06": {"program": "our DFT code", "charge": -2, "energy_eV": 4.6, "by_charge_with_fermi_level_at_valence_band_top_eV": {"0": 9.31, "−2": 11.06}}, "rev-vdW-DF2": {"program": "VASP, shifted towards our DFT code", "charge": -2, "energy_eV": 4.36}, "agreement": {"on_the_sign": "they agree", "spread_eV": 0.28, "spread_as_percent_of_the_mean_size": 6}}, "explaining_quantities": {"about": "These are for the first supercell, and the charges that came out stable, except those whose energy is only an estimate. Each functional relaxes from the last one's structure, and stops once it's predicted to gain under 8 meV more (16 in r²SCAN, after its first step), so distances may be a few hundredths of an Å off its own minimum, or still the last one's. One k-point can split bonds that should be equal, by as much as 6% for a soft centre in a narrow gap, and so a splitting of that size doesn't show a real distortion. A guest's move off its site may be false too. Orbitals are Kohn–Sham ones at the supercell's one k-point, which misses the band edges, and count from that functional's own valence-band top with no correction for the cell's charge, so they aren't transition levels. The nearest atoms needn't all be bonded.", "host_band_edges_on_r²SCAN's_structure_with_the_mean_potentials_aligned": {"r²SCAN": {"valence_band_top_eV": 0.0, "conduction_band_bottom_eV": 5.23}, "HSE06": {"valence_band_top_eV": -0.82, "conduction_band_bottom_eV": 5.63}}, "host_static_permittivity_in_r²SCAN_principal_values": [11.9, 12.6, 12.6], "r²SCAN": {"moments_and_shares": "within VASP's atomic spheres", "nearest_atoms_of_the_replaced_atom_Å": {"O": [2.13, 2.13, 2.13, 2.13, 2.28, 2.28, 2.28, 2.28]}, "by_charge": {"0": {"nearest_atoms_Å": {"O": [2.26, 2.34, 2.36, 2.39, 2.47, 2.5, 2.54]}, "guest_off_its_site_Å": 0.2, "largest_move_of_a_host_atom_Å": 0.91, "the_cell's_moment_μB": 0, "highest_filled_orbital": {"eV": 0.03, "percent_on_the_guest": 0}, "lowest_empty_orbital": {"eV": 3.11, "percent_on_the_guest": 0}}, "-1": {"nearest_atoms_Å": {"O": [2.26, 2.3, 2.3, 2.37, 2.45, 2.49, 2.49, 2.5]}, "guest_off_its_site_Å": 0.07, "largest_move_of_a_host_atom_Å": 0.22, "percent_of_the_trapped_carrier_on_the_guest": 1}, "-2": {"no_atom_moved_in_this_functional": true, "nearest_atoms_Å": {"O": [2.3, 2.3, 2.3, 2.3, 2.49, 2.49, 2.49, 2.5]}, "guest_off_its_site_Å": 0.0, "largest_move_of_a_host_atom_Å": 0.22, "the_cell's_moment_μB": 0, "highest_filled_orbital": {"eV": 0.11, "percent_on_the_guest": 2}, "lowest_empty_orbital": {"eV": 5.23, "percent_on_the_guest": 0}}}}, "HSE06": {"moments_and_shares": "Hirshfeld's and Voronoi's, in our DFT code", "nearest_atoms_of_the_replaced_atom_Å": {"O": [2.14, 2.14, 2.14, 2.14, 2.27, 2.27, 2.27, 2.27]}, "by_charge": {"0": {"nearest_atoms_Å": {"O": [2.27, 2.33, 2.36, 2.39, 2.47, 2.51, 2.54]}, "guest_off_its_site_Å": 0.2, "largest_move_of_a_host_atom_Å": 0.95, "the_cell's_moment_μB": 0, "highest_filled_orbital": {"eV": 0.04, "percent_on_the_guest": 0}, "lowest_empty_orbital": {"eV": 5.36, "percent_on_the_guest": 0}}, "-2": {"nearest_atoms_Å": {"O": [2.32, 2.32, 2.32, 2.32, 2.49, 2.49, 2.49, 2.49]}, "guest_off_its_site_Å": 0.0, "largest_move_of_a_host_atom_Å": 0.22, "the_cell's_moment_μB": 0, "highest_filled_orbital": {"eV": 0.11, "percent_on_the_guest": 2}, "lowest_empty_orbital": {"eV": 6.43, "percent_on_the_guest": 0}}}}, "DD-RSH-CAM": {"moments_and_shares": "Hirshfeld's and Voronoi's, in our DFT code", "nearest_atoms_of_the_replaced_atom_Å": {"O": [2.14, 2.14, 2.14, 2.14, 2.27, 2.27, 2.27, 2.27]}, "by_charge": {"0": {"nearest_atoms_Å": {"O": [2.26, 2.28, 2.34, 2.38, 2.38, 2.47, 2.53, 2.54]}, "guest_off_its_site_Å": 0.21, "largest_move_of_a_host_atom_Å": 0.98, "the_cell's_moment_μB": 0, "highest_filled_orbital": {"eV": 0.03, "percent_on_the_guest": 0}, "lowest_empty_orbital": {"eV": 7.31, "percent_on_the_guest": 1}}, "-1": {"nearest_atoms_Å": {"O": [2.27, 2.32, 2.32, 2.39, 2.44, 2.49, 2.49, 2.51]}, "guest_off_its_site_Å": 0.09, "largest_move_of_a_host_atom_Å": 0.24, "the_cell's_moment_μB": 1, "moment_on_the_guest_μB": 0.01, "highest_filled_orbital": {"eV": 0.14, "percent_on_the_guest": 2}, "lowest_empty_orbital": {"eV": 3.5, "percent_on_the_guest": 1}}, "-2": {"nearest_atoms_Å": {"O": [2.33, 2.34, 2.34, 2.33, 2.49, 2.49, 2.49, 2.49]}, "guest_off_its_site_Å": 0.0, "largest_move_of_a_host_atom_Å": 0.23, "the_cell's_moment_μB": 0, "highest_filled_orbital": {"eV": 0.11, "percent_on_the_guest": 2}, "lowest_empty_orbital": {"eV": 7.95, "percent_on_the_guest": 0}}}}}, "structure": {"host": {"relaxed_in": "r²SCAN", "relaxed_by": "our DFT code", "origin_choice": 2, "cell": {"a": 6.623, "c": 5.988}, "sites": [["Zr", "4a", 0, 0.75, 0.125], ["Si", "4b", 0, 0.25, 0.375], ["O", "16h", 0, 0.066, 0.1958]], "starting_structure": "a measured one from the Crystallography Open Database"}, "defect_in_r²SCAN": {"supercell_vectors_Å": [[6.623, -6.623, 5.988], [6.623, 6.623, 5.988], [-6.623, -6.623, 5.988]], "the_16_nearest_atoms_from_the_guest_by_charge_Å": {"0": [["O", -2.2, 0.18, -0.43], ["O", 0.26, -2.22, 0.32], ["O", 1.94, 0.63, -1.15], ["O", 0.18, 2.33, 0.27], ["O", -1.16, 0.09, 2.09], ["O", 1.46, 0.08, 1.99], ["O", 0.16, -1.28, -2.14], ["O", 0.88, 1.19, -2.07], ["Si", 0.17, 0.09, 2.98], ["Si", 0.32, -0.09, -3.14], ["Zr", -3.16, 0.13, 1.47], ["Zr", 0.17, -3.27, -1.53], ["Si", 0.19, -3.32, 1.46], ["Si", -3.31, 0.11, -1.56], ["Si", 0.16, 3.44, 1.43], ["Zr", 0.2, 3.48, -1.52]], "-1": [["O", 0.0, 2.23, 0.39], ["O", -2.27, -0.11, -0.37], ["O", 2.27, -0.11, -0.37], ["O", 0.0, -2.32, 0.49], ["O", 0.0, 1.23, -2.11], ["O", 1.3, -0.08, 2.12], ["O", -1.31, -0.08, 2.12], ["O", 0.0, -1.39, -2.08], ["Si", 0.0, -0.09, -3.03], ["Si", 0.0, -0.08, 3.05], ["Zr", 0.0, 3.21, -1.49], ["Zr", 3.29, -0.07, 1.5], ["Zr", -3.29, -0.07, 1.5], ["Si", 0.0, 3.33, 1.52], ["Si", 3.39, -0.08, -1.5], ["Si", -3.39, -0.08, -1.5]], "-2": [["O", 0.0, 2.27, 0.38], ["O", 2.27, 0.0, -0.38], ["O", -2.27, 0.0, -0.38], ["O", 0.0, -2.27, 0.38], ["O", -1.31, 0.0, 2.12], ["O", 0.0, 1.31, -2.12], ["O", 1.31, 0.0, 2.12], ["O", 0.0, -1.32, -2.12], ["Si", 0.0, 0.0, 3.04], ["Si", 0.0, 0.0, -3.04], ["Zr", 0.0, 3.29, -1.49], ["Zr", 3.29, 0.0, 1.49], ["Zr", -3.29, 0.0, 1.49], ["Zr", 0.0, -3.29, -1.49], ["Si", 0.0, 3.39, 1.51], ["Si", 3.39, 0.0, -1.51]]}}}, "notes": {"on all the methods": ["Charges from 0 to −2 were calculated, in a supercell of 96 atoms whose images lie 11.1 Å apart. There, at one mean-value k-point, away from Γ, VASP relaxed 30 defect structures with PBEsol, and then, with r²SCAN, the best at each charge that the defect held. A relaxation stops, often at its first step in the second functional, once it is predicted to gain under 4 meV more in the first or 8 meV in the second (16 after its first step), and that gain is counted. One that runs out of steps may have up to 50 meV left. The size correction (after Kumagai and Oba) uses a static permittivity of 11.9 to 12.6 by axis. Of the structures in PBEsol, 16 began from random distortions, at charges of 0 and −2, and twelve of these came to no usable end. Where PBEsol left other forms near the best there, the lowest few were relaxed in r²SCAN too. That stage found no clearly lower state that is counted.", "No run was made at a positive charge, since the search stops where PBEsol shows no level of the defect's own for more holes, so such a state isn't ruled out.", "This Sr has no valence electron left to give once the defect's charge is −2, so at 0 the further holes are on the host's atoms.", "Only the nearest neighbours are listed, so longer bonds may be left out.", "Every value leaves out spin–orbit coupling, which in r²SCAN hardly changes the host's gap.", "The host was relaxed with its symmetry kept. On a coarser k-mesh that both codes took, VASP's gap with the supercell's PAW files differs from our DFT code's in HSE06 by +0.007 eV (+0.1%), and in DD-RSH-CAM by +0.024 eV (+0.3%).", "DD-RSH-CAM's share of exact exchange comes from the electronic permittivity in r²SCAN, and wasn't made self-consistent. Fitted to the screening in the random-phase approximation on r²SCAN's bands, its inverse range is 1.47 Å⁻¹.", "The search can still miss a lower structure. In 91 settled defects of a random sample, twelve further random starting structures at each charge that they held lowered the least energy at some Fermi level by over 0.1 eV in 11, in r²SCAN's first supercell. The median of those falls was 0.4 eV (17% of the gap), and the largest 1.9 eV. Counting unstable charges too, 27 of 424 states fell by over 0.1 eV. This record's values include no such further random structures.", "To scale any error here, 0.1 eV is 1.6% of this crystal's gap in HSE06. The tests and other runs of ours that the methods' notes cite mostly used earlier builds of the programs."], "on r²SCAN": ["Aligned by the mean electrostatic potential, HSE06's valence-band top lies 0.82 eV below r²SCAN's, and its conduction-band bottom 0.40 eV above r²SCAN's, whose gap is 5.23 eV with the supercell's settings. Unless it is said below, a deep level stays put while those edges move, so its depth changes by that edge's shift.", "With r²SCAN, VASP also relaxed the states that are stable or nearly so in a larger supercell, of 252 atoms whose images lie 14.5 Å apart, and corrected them likewise. That changed their energies by −0.04 eV at 0, −0.06 eV at −1 with the hole trapped and −0.02 eV at −2. The results include those changes, while the structures and the relaxation that follows a capture are the first cell's. Any other charge takes the change of the nearest one that was repeated without a trapped carrier. Counting from the valence-band top, the first cell alone gave (0/−1) unsettled at 0.27 eV; (−1/−2) at 1.26 eV.", "The level (0/−1) isn't settled, since if the localised hole comes out too deep, it comes out too near the valence band. The crossing (0/−2) doesn't depend on that, and lies 0.77 eV above the valence-band top. At the level (−1/−2) the hole is localised on a single O (one with 1 Si, 1 Sr and 1 Zr neighbours). Its energy is taken from the orbital that it empties, in the distorted cell with that orbital filled, since r²SCAN would spread it out, and moves with the valence-band top from r²SCAN to HSE06.", "At a charge of −2, it has 8 O at 2.30 to 2.50 Å, where Zr had 8 O at 2.14 to 2.27 Å. At a charge of −1 the defect has the localised hole. 77% of its orbital is on one O. The O's bond to Si, of 1.59 Å, lengthens by 0.07 Å, its bond to Zr, of 2.13 Å, lengthens by 0.20 Å, and its bond to Sr, of 2.30 Å, lengthens by 0.07 Å.", "At a charge of −1 the defect can capture an electron from the conduction-band bottom, which frees 5.15 eV. The atoms then move, by 1.7 amu^½ Å in mass-weighted distance, and give 1.15 eV to phonons, so the emission peaks at 4.00 eV. Of that relaxation, 0.33 eV is the correction for the cell's size, mostly for the ions' polarisation beyond it. The motion and its forces are only those within the cell. By the forces that set off that motion, the phonons' mean energy is 77 meV, and so the Huang–Rhys factor is 15. That makes the band 0.70 eV wide at half its height in the cold, and 0.74 eV at 300 K. The two states' parabolas cross 3.5 eV up, which is the classical barrier to capture without light. Any error in HSE06's gap passes into these energies. Stiff modes rule the phonons' mean energy, so the Huang–Rhys factor is a lower bound. The electron is taken from its band's edge, though by this method it first traps itself in this crystal, by 0.57 eV, which would lower the zero-phonon line by as much. In our tests of an earlier version of this method in GaN, emission peaks were 0.15 to 0.9 eV too low, or 4 to 26% of its gap.", "By this method a hole also traps itself in the perfect crystal, by 0.32 eV, so no more than the rest of its depth binds it to the defect.", "These numbers aren't settled, and are only for information. Counted from the valence-band top, the runs put the level (0/−1) at 0.25 eV.", "O₂ is taken as no richer than at 1000 K and 1 bar, and all else is at 0 K. With the Fermi level less than 2.47 eV below the conduction-band bottom its energy is below zero, so it would form until it had pushed the Fermi level back.", "The charge −1 may not be stable, since its hole moves with a band edge that may lie far beyond HSE06's. HSE06 often makes so wide a gap too narrow, by a few tenths of an eV or, in the widest, by over 2 eV, so levels may lie further from one edge or both than is given, and one just inside the true gap may be missed. The edges' error also passes into the formation energies of charged states, and of those with a shallow or localised carrier.", "The chemical potentials rest on energies at 0 K in r²SCAN, by our DFT code, of the elements, the host and any competing phases, each relaxed within its symmetry and searched for lower magnetic states in small cells. Those phases were picked from lists of known and predicted crystals by earlier calculations and learned potentials' estimates, so one may have been missed. Unmeasured cells that seem to be only the host with a little of the guest weren't counted.", "The formation energy depends only on the difference between the two chemical potentials, and other pairs may give the same.", "Between the charges 0 and −2 this Sr's Bader charge changes by only 0.01 e, so the carriers that make that difference probably lie mostly on the host's atoms."], "on HSE06": ["Our DFT code then relaxed the perfect cell and four of the defect's structures in HSE06, on the same lattice. The perfect cell's atoms moved by up to 0.01 Å, which gained 0.01 eV, and the defect's structures were given the same moves beforehand. The valence-band top and the gap of 6.46 eV are HSE06's by our DFT code for the crystal's own cell, whose atoms were relaxed likewise, but on a k-mesh and with its symmetry kept. That widened the gap by 0.01 eV.", "At each structure's end our DFT code searched for a lower electronic state, with the net spin free. The atoms were held in that search, so it can miss a state that is lower only once they have moved. For the states that count it found none more than 0.03 eV lower.", "With r²SCAN, VASP also relaxed the states that are stable or nearly so in a larger supercell, of 252 atoms whose images lie 14.5 Å apart, and corrected them likewise. That changed their energies by −0.04 eV at 0, −0.06 eV at −1 and −0.02 eV at −2. HSE06 wasn't run in that cell, and its energies at those charges are given the same changes. Any other charge takes the change of the nearest one that was repeated without a trapped carrier. Where its own hole is spread and not trapped, that state takes the change of the one without it.", "As the Fermi level rises through the gap, the defect's charge goes from 0 to −2. (0/−2) lies 0.87 eV above the valence-band top and 5.58 eV below the conduction-band bottom. It takes more than one electron at once (negative U), and there the charge −1 lies 0.14 eV higher. No positive state was found to be stable in the gap.", "Counting from the valence-band top, the study from r²SCAN's energies, in HSE06's gap of 6.45 eV on r²SCAN's structure, has (0/−1) unsettled at 0.25 eV; (−1/−2) at 1.30 eV. That study's energy at a charge of −1 isn't plain r²SCAN's, whose self-interaction tends to spread a carrier. The trapped hole's energy is taken from its orbital, as calculated in the same structure without that carrier.", "At a charge of −2, it has 8 O at 2.32 to 2.49 Å, where Zr had 8 O at 2.14 to 2.27 Å.", "The defect's own relaxation in HSE06 gained 0.06 eV at 0, 0.01 eV at −1 and 0.01 eV at −2. With self-interaction taken out, the study in r²SCAN traps a hole 1.30 eV from the valence-band top, at a charge of −1. Methods can differ by half an eV or more on such a carrier, even on one structure.", "The following capture's numbers are only for information, and aren't settled, since one of its two states isn't counted as stable. At a charge of 0 the defect can capture an electron from the conduction-band bottom, which frees 5.44 eV. The atoms then move, by 6.7 amu^½ Å in mass-weighted distance, and give 4.76 eV to phonons, so the emission peaks at 0.68 eV. Of that relaxation, 0.34 eV is the correction for the cell's size, mostly for the ions' polarisation beyond it. The motion and its forces are only those within the cell. By the forces that set off that motion, the phonons' mean energy is 75 meV, and so the Huang–Rhys factor is 64. That makes the band 1.40 eV wide at half its height in the cold, and 1.48 eV at 300 K. The two states' parabolas cross 0.02 eV up, which is the classical barrier to capture without light. Any error in HSE06's gap passes into these energies. This capture is at the level (0/−1), 1.02 eV above the valence-band top and 5.44 eV below the conduction-band bottom. That isn't among the levels above, since the state at a charge of −1 misses being stable by 0.14 eV where it comes nearest. In that state, with one unpaired electron and 71% of the atoms' spin on one O, it has 8 O at 2.27 to 2.51 Å, where Zr had 8 O at 2.14 to 2.27 Å.", "HSE06 often makes so wide a gap too narrow, by a few tenths of an eV or, in the widest, by over 2 eV, so levels may lie further from one edge or both than is given, and one just inside the true gap may be missed."], "on DD-RSH-CAM": ["Our DFT code then relaxed the perfect cell and four of the defect's structures in DD-RSH-CAM, on the same lattice. The perfect cell's atoms moved by up to 0.01 Å, which gained 0.12 eV, and the defect's structures were given the same moves beforehand. The valence-band top and the gap of 8.00 eV are DD-RSH-CAM's by our DFT code for the crystal's own cell, whose atoms were relaxed likewise, but on a k-mesh and with its symmetry kept. That narrowed the gap by 0.01 eV. DD-RSH-CAM's share of exact exchange falls from 100% at short range to 26% at long range, which is the inverse of the crystal's electronic permittivity, and is half way between at 0.3 Å. Where a band edge is made of d levels whose shell isn't full, DD-RSH-CAM's gap can be far too wide: by 1 to 3 eV in the monoxides from MnO to NiO (Liu et al., 2020, J. Phys.: Condens. Matter 32, 015502). In our tests it is 0.7 eV too wide in TiO₂, whose shell is empty, and in LiCoO₂, whose cobalt has no moment, it is 6.5 eV where HSE06 gives 4.2.", "At each structure's end our DFT code searched for a lower electronic state, with the net spin free. The atoms were held in that search, so it can miss a state that is lower only once they have moved. For the states that count it found none more than 0.03 eV lower.", "With r²SCAN, VASP also relaxed the states that are stable or nearly so in a larger supercell, of 252 atoms whose images lie 14.5 Å apart, and corrected them likewise. That changed their energies by −0.04 eV at 0, −0.06 eV at −1 and −0.02 eV at −2. DD-RSH-CAM wasn't run in that cell, and its energies at those charges are given the same changes. Any other charge takes the change of the nearest one that was repeated without a trapped carrier. Where its own hole is spread and not trapped, that state takes the change of the one without it.", "As the Fermi level rises through the gap, the defect's charge goes from 0 to −1, then −2. (0/−1) lies 1.84 eV above the valence-band top and 6.16 eV below the conduction-band bottom. (−1/−2) lies 1.90 eV above the valence-band top and 6.10 eV below the conduction-band bottom. No positive state was found to be stable in the gap.", "Counting from the valence-band top, the study from r²SCAN's energies, in HSE06's gap of 6.4 eV, has (0/−1) unsettled at 0.25 eV; (−1/−2) at 1.30 eV. That puts (−1/−2) 5.15 eV below HSE06's conduction-band bottom. That study's energy at a charge of −1 isn't plain r²SCAN's, whose self-interaction tends to spread a carrier. The trapped hole's energy is taken from its orbital, as calculated in the same structure without that carrier.", "At a charge of −2, it has 8 O at 2.33 to 2.49 Å, where Zr had 8 O at 2.15 to 2.26 Å. At a charge of −1, with one unpaired electron and 84% of the atoms' spin on one O, it has 8 O at 2.27 to 2.51 Å, where Zr had 8 O at 2.15 to 2.26 Å. At a charge of 0, it has 8 O at 2.26 to 2.54 Å, where Zr had 8 O at 2.15 to 2.26 Å, and 2 O atoms have moved 0.7 to 1.0 Å off their sites, and two O have formed a bond of 1.43 Å.", "The defect's own relaxation in DD-RSH-CAM gained 0.15 eV at 0, 0.05 eV at −1 and 0.03 eV at −2. With self-interaction taken out, the study in r²SCAN traps a hole 1.30 eV from the valence-band top, at a charge of −1. Methods can differ by half an eV or more on such a carrier, even on one structure.", "At a charge of −1 the defect can capture an electron from the conduction-band bottom, which frees 6.10 eV. The atoms then move, by 2.0 amu^½ Å in mass-weighted distance, and give 1.49 eV to phonons, so the emission peaks at 4.60 eV. Of that relaxation, 0.36 eV is the correction for the cell's size, mostly for the ions' polarisation beyond it. The motion and its forces are only those within the cell. By the forces that set off that motion, the phonons' mean energy is 80 meV, and so the Huang–Rhys factor is 19. That makes the band 0.82 eV wide at half its height in the cold, and 0.85 eV at 300 K. The two states' parabolas cross 3.5 eV up, which is the classical barrier to capture without light. Any error in DD-RSH-CAM's gap passes into these energies. Stiff modes rule the phonons' mean energy, so the Huang–Rhys factor is a lower bound. This hybrid's light, as it's calculated here, wasn't checked against measurement.", "The charge −1 is stable by only 0.03 eV, which is within this method's error, so it may not be stable at all.", "The search can miss holes that are trapped on separate anions, and the hybrid was given a further start for them only where its notes say so, on one choice of atoms. So a state with several holes may lie lower than any here, by some tenths of an eV or more, which would move or add levels on the valence band's side."]}, "run_times": ["HSE06 single point, with a search for lower states, in our DFT code, 2 runs (96 atoms): 385 to 1,009 s each on 8 vCPUs (AMD EPYC, Intel Xeon).", "HSE06 relaxation, with a search for lower states, in our DFT code, 6 runs (96 atoms): 219 to 4,196 s each on 8 vCPUs (AMD EPYC, Intel Xeon).", "HSE06 band edges of the host in our DFT code (12 atoms): 14 s on 16 vCPUs (AMD EPYC).", "HSE06 relaxation of the host's own cell in our DFT code (12 atoms): 37 s on 8 vCPUs (Intel Xeon).", "HSE06 band edges of the host in our DFT code (12 atoms): 145 s on 8 vCPUs (Intel Xeon).", "DD-RSH-CAM single point, with a search for lower states, in our DFT code, 2 runs (96 atoms): 680 to 699 s each on 8 vCPUs (AMD EPYC, Intel Xeon).", "DD-RSH-CAM relaxation, with a search for lower states, in our DFT code, 5 runs (96 atoms): 500 to 7,102 s each on 8 vCPUs (AMD EPYC, Intel Xeon).", "DD-RSH-CAM band edges of the host in our DFT code (12 atoms): 18 s on 16 vCPUs (AMD EPYC).", "DD-RSH-CAM relaxation of the host's own cell in our DFT code (12 atoms): 68 s on 8 vCPUs (AMD EPYC).", "DD-RSH-CAM band edges of the host in our DFT code (12 atoms): 216 s on 8 vCPUs (Intel Xeon).", "HSE06 single point of a reference in our DFT code, 2 runs (1 to 2 atoms): 17 to 41 s each on 8 vCPUs (AMD EPYC).", "r²SCAN single point, with a search for lower states, in our DFT code, 4 runs (96 atoms): 41 to 353 s each on 8 vCPUs (AMD EPYC, Intel Xeon).", "r²SCAN single point of a reference in our DFT code, 2 runs (1 to 2 atoms): 3 to 8 s each on 8 vCPUs (AMD EPYC)."]}